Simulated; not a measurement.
{"formula": "ZnGa2S4", "space_group": "P-42m", "property": "electric field gradients and quadrupole couplings", "method": {"name": "r²SCAN", "program": "dft", "known_error": "In our tests on 74 crystals, 83 quadrupole couplings of various elements lay typically 10% from the measured ones, and within 25% four times in five, though small ones can be far off."}, "notes": ["The gradients are for atoms at rest. Vzz is the tensor's principal value of largest size. A coupling is the size of eQVzz/h, for the isotope's tabulated quadrupole moment Q (Stone, IAEA, INDC(NDS)-0833, 2021).", "The remaining notes are on the crystal's structure and ground state.", "A real form can lie above another if it is made at high pressure or temperature. DFT can also misrank two forms, as r²SCAN puts rutile above anatase, and hcp Co above bcc.", "The gap in r²SCAN is typically 20 to 30% too narrow, by our tests."], "caution": "The crystal's structure or ground state is in some doubt; see the notes after the results.", "values": {"sites": {"Zn": {"Vzz_1e21_V_per_m2": -1.43, "asymmetry": 0.0, "isotope": "67Zn", "quadrupole_coupling_size_MHz": 4.22, "highest_NQR_line_MHz": 1.27}, "Ga": {"Vzz_1e21_V_per_m2": 0.48, "asymmetry": 0.27, "Vzz_axis": "along c", "isotope": "69Ga", "quadrupole_coupling_size_MHz": 2.0, "highest_NQR_line_MHz": 1.01}, "S": {"Vzz_1e21_V_per_m2": -10.5, "asymmetry": 0.48, "isotope": "33S", "quadrupole_coupling_size_MHz": 17.6, "highest_NQR_line_MHz": 9.15}}}, "structure": {"cell": {"a": 5.191, "c": 5.387}, "sites": [["Zn", "1a", 0, 0, 0], ["Ga", "2f", 0.5, 0, 0.5], ["S", "4n", 0.2621, 0.2621, 0.2453]], "relaxed_in": "r²SCAN", "starting_structure": "a calculated one from the Materials Project"}, "ground_state": {"method": "r²SCAN", "program": "dft", "energy_above_hull_meV_per_atom": 9, "magnetic_order": "none"}, "notes_on_the_results": {"notes": ["By Löwdin's projections, Ga's p orbital along the axis of Vzz holds 0.56 electrons, and the two across it 0.56 each on average. These counts move charge from anions to cations, so they compare only between sites with like neighbours, and to about 0.03 electron. In our tests an imbalance of under 0.2 electron followed the gradient poorly.", "The remaining notes are on the crystal's structure and ground state.", "The crystal lies 9 meV per atom above another structure of this formula, one from the Materials Project in space group I-4."]}, "run_times": {"this_property": ["r²SCAN single point with electric field gradients (7 atoms, 250 k-points): 10 s on 4 vCPUs (AMD EPYC).", "r²SCAN single point (7 atoms, 250 k-points): 11 s on 4 vCPUs (AMD EPYC).", "Together these used 84 vCPU-seconds."]}}